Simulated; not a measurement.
{"formula": "La3PdPt2", "space_group": "R-3c", "property": "orbital make-up of the electronic states", "method": {"name": "r²SCAN, with Löwdin's projections of the states", "program": "our DFT code", "known_error": "In our tests on 61 crystals, our DFT code and VASP agreed within 0.05 eV on a centre and 1 point on a share nine times in ten, but another choice of orbitals often changes a share by 10 to 60% of itself, and typically moves a centre by 0.1 eV, or by 0.3 for an early metal's d and 0.7 for a metal's p."}, "notes": ["Our DFT code projects the states on free atoms' orbitals, made orthogonal by Löwdin's method, and our own script averages over energy, so counts and shares are approximate.", "A shell's centre is the mean energy of the middle 80% of its filled states, over all its element's atoms, and its marks are the means around their 10% and 90% points. Its count includes its share of the bonds, so a formally empty shell has one too.", "Energies are from the Fermi level, and states are counted down to −12 eV, or −17 for La 5d. A shell may have gaps between its marks, so its centre is a mean and needn't be a level. Weight in a distant band can pull a mark far out, and the centre too.", "Densities of states are of both spins, and are converged to about 5%, except beside narrow peaks and in dips. Those at the Fermi level are averaged over about 0.1 eV, so beside a steep edge they take in its tail.", "The rest of the states lies in shells that aren't named, such as most elements' outer s, or in no orbital, as between the atoms. Most metals' empty p shells aren't projected on, so their neighbours' counts and shares take in part of that weight.", "The d shell of La is wide enough to take in part of the neighbours' states, so its weight in the filled states and at the Fermi level can be too high.", "The f shell of La is empty in the free atom, so its count is mixed in from other states, and its weight in the filled states and at the Fermi level depends much on the projection.", "These states are calculated without spin–orbit coupling, which would split Pt 5d."], "structure": {"cell": {"a": 8.006, "c": 17.346}, "sites": [["La", "18e", 0.3275, 0, 0.25], ["Pd", "6b", 0, 0, 0], ["Pt", "12c", 0, 0, 0.1644]], "relaxed_in": "r²SCAN", "starting_structure": "a calculated one from the Alexandria database"}, "values": {"filled_shells": {"La 5d": {"electrons_per_atom": 2.1, "centre_eV": -2.57, "lower_mark_eV": -4.5, "upper_mark_eV": -0.3}, "La 4f": {"electrons_per_atom": 0.2, "centre_eV": -2.74, "lower_mark_eV": -4.3, "upper_mark_eV": -0.3}, "Pd 4d": {"electrons_per_atom": 9.2, "centre_eV": -3.63, "lower_mark_eV": -4.5, "upper_mark_eV": -2.7}, "Pt 5d": {"electrons_per_atom": 8.9, "centre_eV": -3.75, "lower_mark_eV": -4.5, "upper_mark_eV": -2.8}}, "states_at_the_fermi_level_per_eV_per_atom": 0.59, "mean_states_per_eV_per_atom_in_ranges_from_the_fermi_level": {"−1.5 to 0 eV": 0.43, "−0.3 to 0 eV": 0.57, "0 to 0.3 eV": 0.71, "0 to 1.5 eV": 1.13}, "shares_at_the_fermi_level_percent": {"La 5d": 65, "La 4f": 6, "Pt 5d": 4, "Pd 4d": 2, "the rest": 22}, "states_at_the_fermi_level_per_eV_per_atom_of_its_element": {"La 5d": 0.77, "La 4f": 0.071, "Pd 4d": 0.076, "Pt 5d": 0.074}}, "ground_state": {"method": "r²SCAN", "program": "our DFT code", "energy_above_hull_meV_per_atom": 58, "magnetic_order": "none"}, "notes_on_the_results": {"notes": ["Within 1.5 eV of the Fermi level the density of states, per eV and atom and averaged over about 0.1 eV, is highest (1.52) at +0.75 eV. Within 1.5 eV of the Fermi level it is lowest (0.19) at −1.00 eV."]}, "run_times": {"this_property": ["Our DFT code, r²SCAN single point with density of states (12 atoms, 6×6×6 k-mesh, 10×10×10 k-mesh for the density of states): 23 s on 16 vCPUs (AMD EPYC)."]}}